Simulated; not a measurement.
{"formula": "RbPdAlF6", "space_group": "Pnma", "property": "effective masses", "method": {"name": "r²SCAN without spin–orbit coupling or phonons, as the bare bands' conductivity masses, averaged over each edge's carriers at 300 K", "program": "The DFT code and BoltzTraP2 26.3.1"}, "notes": ["A carrier's mass is the harmonic mean over directions.", "The distance to the next band is the least at one k-point, among the states within 0.1 eV of the edge.", "The moments are held in their order, which a real crystal may have lost at 300 K. Another order, even of nearly the same energy, can halve or double a heavy mass.", "Values are capped at 50 mₑ. A heavier mass is only rough, and the interpolation's noise can make it far too light.", "Coordinates of k are in the reciprocal axes of the conventional cell.", "The remaining notes are on the crystal's structure and ground state.", "r²SCAN can choose the wrong magnetic order, or give one to a crystal that really has none."], "caution": "Some of these results are doubtful; see the notes after them.", "structure": {"cell": {"a": 7.265, "b": 7.116, "c": 10.059}, "sites": [["Rb", "4c", 0.03, 0.25, 0.369], ["Pd", "4c", 0.2121, 0.25, 0.7354], ["Al", "4a", 0, 0, 0], ["F", "4c", 0.0365, 0.25, 0.0126], ["F", "4c", 0.4509, 0.25, 0.8595], ["F", "8d", 0.1252, 0.5047, 0.8459], ["F", "8d", 0.2126, 0.5346, 0.0893]], "relaxed_in": "r²SCAN", "starting_structure": "a calculated one from the Materials Project"}, "values": {"electron_mass_mₑ": 47, "electron_masses_by_direction_mₑ": {"along b": 27, "along c": 38, "along a": "over 50"}, "electron_density_of_states_mass_mₑ": 28, "effective_density_of_conduction_states_at_300_K_per_cm3": 3.8e+21, "conduction_bottom_at": "near k = (0.46, 0.3, 0)", "distance_to_the_next_conduction_band_of_its_spin_eV": 0.0, "hole_mass_mₑ": 6.5, "hole_masses_by_direction_mₑ": {"along a": 2.2, "along b": "over 50", "along c": "over 50"}, "hole_density_of_states_mass_mₑ": 16, "effective_density_of_valence_states_at_300_K_per_cm3": 1.6e+21, "valence_top_at": "Γ", "distance_to_the_next_valence_band_of_its_spin_eV": 0.0}, "ground_state": {"method": "r²SCAN", "program": "dft", "energy_above_hull_meV_per_atom": 0, "magnetic_order": "antiferromagnetic"}, "notes_on_the_results": {"notes": ["The conduction band comes within 0.02 eV of its bottom at a point near k = (0, 0.27, 0) too.", "Electrons, whose edge lies at a point near k = (0.46, 0.3, 0): 27.4 mₑ along b, 37.7 along c and over 2900 along a, with a harmonic mean of 47.3. Their band comes within 0.02 eV of that edge at a point near k = (0, 0.27, 0), where the gap counts as direct. Their density-of-states mass, with all bands and valleys, is 28.5 mₑ. At the edge's own wavevector, the next band of its spin lies 0.04 eV higher. Among the states within 0.1 eV of the edge, that vertical distance falls to zero.", "The valence band comes within 0.02 eV of its top at a point near k = (0, 0.27, 0) too.", "Holes, whose edge lies at Γ: 2.19 mₑ along a, 370 along b and 430 along c, with a harmonic mean of 6.50. Their band comes within 0.02 eV of that edge at a point near k = (0, 0.27, 0), where the gap counts as direct. Their density-of-states mass, with all bands and valleys, is 15.7 mₑ. At the edge's own wavevector, the next band of its spin lies 0.01 eV lower. Among the states within 0.1 eV of the edge, that vertical distance falls to zero.", "The gap of these bands, 1.87 eV, is well under HSE06's, 3.69, so their edges may be other states than the real ones, or have other shapes.", "The remaining notes are on the crystal's structure and ground state.", "Without a U, the gap in r²SCAN of a compound with moments on an open d shell can be several times too narrow."], "on_the_method": {"known_error": "We have no test on magnets or on bands as narrow as its electrons' and holes', whose masses depend strongly on the functional, and whose real carriers often hop as small polarons."}}, "run_times": {"this_property": ["r²SCAN single point with band energies, 6 runs (36 atoms, 90 k-points, spin-polarised): from 35 s (bands at 26 k-points) to 5.5 min (bands at 320 k-points) on 16 vCPUs (AMD EPYC), summing to 17 min.", "BoltzTraP2, band interpolation and Boltzmann transport (36 atoms, 12 bands, 209 irreducible k-points): 5 s on 4 vCPUs (Intel Xeon).", "Together these used 4.6 vCPU-hours."]}}